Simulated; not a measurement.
{"formula": "AuRhS2", "space_group": "C2/c", "property": "Mössbauer parameters", "of": {"nucleus": "197Au"}, "method": {"name": "r²SCAN", "program": "dft", "known_error": "Those of linear gold(I) were 11 to 38% too small, and those of square-planar gold(III) up to 1.9 mm/s off, most of all where the measured one is near zero."}, "notes": ["Spin–orbit coupling is left out, which can move the gradients at and beside Au. In our tests it moved some heavy elements' by next to nothing, and Bi's in Bi₂Se₃ by over half."], "caution": "The crystal's structure or ground state is in some doubt; see the notes after the results.", "structure": {"cell": {"a": 14.077, "b": 3.55, "c": 6.176, "beta": 106.69}, "sites": [["Au", "4a", 0, 0, 0], ["Rh", "4c", 0.25, 0.25, 0], ["S", "8f", 0.1614, 0.237, 0.6109]], "relaxed_in": "r²SCAN", "starting_structure": "a calculated one from the Alexandria database"}, "values": {"sites": {"Au": {"isomer_shift_mm_per_s": null, "quadrupole_splitting_mm_per_s": -4.1, "Vzz_1e21_V_per_m2": -38.5, "asymmetry": 0.17, "Vzz_axis": "towards a neighbouring S"}}}, "ground_state": {"method": "r²SCAN", "program": "dft", "energy_above_hull_meV_per_atom": 70, "magnetic_order": "none"}, "notes_on_the_results": {"notes": ["The parameters are for atoms at rest. Velocities are for the γ ray of 77.3 keV. The splitting has the sign of eQVzz, for the ground level's tabulated quadrupole moment Q of +547 mb (Stone, IAEA, INDC(NDS)-0833, 2021).", "At Au the isomer shift comes out as +1.68 mm/s.", "By Löwdin's projections in the DFT code, Au's d orbitals hold 9.67 electrons, and dxy + dx²−y² − (dxz + dyz)/2 − dz² is +0.24, with z along the axis of Vzz. These counts move charge from anions to cations, so they compare only between sites with like neighbours, and to about 0.03 electron. A positive imbalance makes Vzz more positive, but uneven p orbitals, which aren't counted, often outweigh it.", "The isomer shift is against a source in Pt, from the density at the nucleus by a straight line that is fitted to the measured shifts of 12 sites. It misses those by nearly a fifth of their range, so the shift isn't given as a value.", "The remaining notes are on the crystal's structure and ground state.", "The crystal lies 70 meV per atom above another structure of this formula, one from OQMD in space group R-3m.", "In r²SCAN, a gap as narrow as this crystal's is often half the real one, or less."]}, "run_times": {"this_property": ["r²SCAN single point with electric field gradients (8 atoms, 288 k-points): 12 s on 4 vCPUs (Intel Xeon).", "r²SCAN single point (8 atoms, 288 k-points): 46 s on 4 vCPUs (Intel Xeon).", "Together these used 3.9 vCPU-minutes."]}}